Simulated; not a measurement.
{"material": "amorphous Ta₇₂Hf₁₅Zr₁₃ oxide", "nominal_atomic_percent": {"Hf": 4.46, "O": 70.24, "Ta": 21.43, "Zr": 3.87}, "how_its_cells_were_made": "The learned potential PET-MAD-S 1.6 cooled 6 melts of about 102 atoms (starting temperature 4200 to 4400 K) at 92 to 97 K/ps, with its pressure corrected to DFT's, to 45% of their starting temperature, and then to 300 K in a few ps. VASP, in r²SCAN+rVV10 without spin, then relaxed each glass's atoms and volume at 0 K. Springs kept the hot anions from pairing. So fast a quench leaves more disorder than a real glass has, and the composition may really crystallise or unmix.", "cells": 6, "density": {"method": "The volume that VASP's r²SCAN+rVV10 gave after the learned potential's quench.", "known_error": "It was 4% from the measured density (root mean square) in 45 oxide glasses and dense films.", "g_per_cm3": 7.59}, "thermal_conductivity": {"method": "Calculated by the harmonic theory of Allen and Feldman, in r²SCAN+rVV10 without spin, by our plane-wave PAW DFT code. That relaxed each cell's atoms again at its volume, to 0.003 eV/Å, and found its force constants by perturbation theory, at 500 eV and Γ. They were interpolated to 4×4×4 wavevectors, with the long-ranged forces of the Born charges. A mode's diffusivity sums its couplings to the others by the heat flux, and we gave that sum's delta function a Gaussian's standard deviation of 1 to 1.1 meV, which is four spacings of the lower half of the modes. The modes have Bose–Einstein statistics, and the structure is frozen at every temperature. Anharmonicity, the long free paths of sound waves, any electrons' heat and a film's interfaces are left out.", "known_error": "It usually reads low, and it failed its check on films. For about 55 bulk oxide glasses at room temperature, it gave a median 0.8 of the measured value, and 0.65 to 1.1 for eight in ten. About a quarter of those were measured as diffusivities, which we multiplied by our own heat capacities. For 19 oxide and nitride films the median was 0.8 too, but that range was 0.5 to 1.6, and it predicted the changes between one laboratory's films no better than assuming none. In–Zn and In–Ga–Zn oxides read 0.45 to 0.75, and no oxide of Hf or Zr could be checked. Other temperatures are nearly unchecked, and the cold values can be much lower still, as Si₃N₄'s was at 100 K.", "numerical_tests": "In tests on three to fourteen oxide cells each, other k-points, a higher cutoff or HSE06 moved the value at 300 K by under 2%. Twice the atoms moved Al₂O₃'s by 2%, and SiO₂'s by −1 ± 8%. VASP's force constants, with our own sum, agreed within 3% in two cells.", "at_300_k_w_per_m_k": 0.731, "its_standard_error_over_the_cells": 0.03, "by_cell_at_300_k_w_per_m_k": {"1": 0.795, "2": 0.65, "3": 0.75, "4": 0.655, "5": 0.786, "6": 0.747}, "thermal_diffusivity_at_300_k_mm2_per_s": 0.319, "by_temperature_w_per_m_k": {"100 K": 0.375, "150 K": 0.509, "200 K": 0.606, "250 K": 0.678, "300 K": 0.731, "400 K": 0.799, "500 K": 0.84, "600 K": 0.864}}, "minimum_thermal_conductivity": {"method": "Cahill and Pohl's formula, for comparison, with the speeds of sound from Voigt's averages of VASP's r²SCAN+rVV10 elastic constants. For those a learned potential proposed how the ions follow a strain.", "known_error": "For about 75 oxides and nitrides, the value at 300 K was a median 1.0 times the measured one, and 0.7 to 1.6 for eight in ten. Such cells' Young's moduli average about a fifth under the measured ones, so the speeds are probably a tenth low.", "longitudinal_and_transverse_speeds_km_per_s": [4.37, 2.39], "at_300_k_w_per_m_k": 0.83, "at_high_temperature_w_per_m_k": 0.9}, "thermodynamics": {"method": "Our harmonic sums over the same r²SCAN+rVV10 modes of our DFT code, at constant volume.", "known_error": "They weren't checked against measurements. They leave out anharmonicity, expansion, the glass transition and the configurational entropy.", "heat_capacity_j_per_g_k": {"100 K": 0.13, "150 K": 0.191, "200 K": 0.238, "250 K": 0.274, "300 K": 0.301, "400 K": 0.337, "500 K": 0.358, "600 K": 0.371}, "vibrational_entropy_at_300_k_j_per_k_and_mole_of_atoms": 20.2, "zero_point_energy_mev_per_atom": 70.9}, "vibrations": {"method": "Our sums over the same harmonic r²SCAN+rVV10 modes and Allen–Feldman diffusivities of our DFT code, with the cells pooled. A participation ratio is 1 where all atoms share a mode's energy equally.", "known_error": "They weren't checked against measurements. In four cells of various glasses, VASP's wavenumbers agreed within about 5 cm⁻¹ (root mean square). So small a cell describes the lowest band poorly, and overstates a localised mode's participation ratio.", "columns": ["per cent of the modes", "their mean diffusivity in mm²/s", "per cent of the conductivity at 300 K", "their mean participation ratio at Γ", "per cent of the infrared intensity at Γ, by the Born charges of every cell"], "by_wavenumber_per_cm": {"0 to 100": [10.7, 0.516, 23.0, 0.25, 0.8], "100 to 200": [17.9, 0.341, 24.7, 0.33, 4.6], "200 to 300": [16.6, 0.291, 18.2, 0.38, 13.4], "300 to 400": [13.7, 0.288, 13.3, 0.35, 16.0], "400 to 500": [12.1, 0.23, 8.2, 0.27, 14.2], "500 to 600": [8.3, 0.221, 4.5, 0.19, 15.4], "600 to 700": [8.5, 0.24, 4.0, 0.2, 19.7], "700 to 800": [4.3, 0.246, 1.7, 0.2, 9.3], "800 to 900": [4.3, 0.342, 1.8, 0.21, 4.0], "900 to 1000": [3.5, 0.172, 0.6, 0.11, 2.4], "1000 to 1100": [0.3, 0.027, 0.0, 0.06, 0.2]}}, "dielectric_response": {"method": "Perturbation theory in r²SCAN+rVV10 by our DFT code, on a shifted 2×2×2 mesh, with the ions' part from the harmonic modes at Γ. One soft mode can dominate that part in a cell, so these are medians over every cell.", "known_error": "These weren't themselves checked against measurements. In 356 oxide cells both constants were a median 2% above those of a method in VASP, whose static constant erred by about 25% against measured oxides. That one was 1.6 to 1.8 times too high for five of nine films with much La or Zr, and only 0.4 to 0.6 of the four highest measured constants, those of Nb₂O₅, SrTa₂O₆, LaLuO₃ and a bismuth borate.", "electronic_dielectric_constant": 4.41, "static_dielectric_constant": 20.9, "mean_born_charges_e": {"Hf": 5.43, "O": -2.51, "Ta": 6.17, "Zr": 5.42}}, "run_times": ["r²SCAN+rVV10 relaxation, perturbation theory with a field and Allen–Feldman sums in our DFT code, 6 runs (101 to 104 atoms): 591 to 861 s each on 16 vCPUs (AMD EPYC)."]}